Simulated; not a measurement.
{"material": "amorphous SiO₂/largely crystalline HfO₂ with an oxide layer of 75% Zr and 25% Ca", "family": "dipole layers between amorphous silica and largely crystalline hafnia", "design": {"dopant": "Zr", "codopant": "Ca", "share": 25}, "added_cations_1e14_per_cm2": {"Ca": 1.81, "Zr": 5.44}, "method": "Learned potentials made this structure. NEP89 quenched the two films, and PET-MAD relaxed them, and then, with every mass set to 25 u, melted the middle of the stack at 5000 K, held it at 3200 K for 4.5 ps, cooled it to 1400 K in 9 ps and then to 100 K, and relaxed it. r²SCAN at 500 eV (PAW, Γ point, dipole correction) then relaxed it for up to 12 steps, towards 0.12 eV/Å. Atoms tagged 0 stayed where the potentials put them, and those tagged 2 moved as one body. The undoped stacks' and crystalline oxides' values were calculated beforehand in the DFT code, with the same PAW files. A threshold shift is the vacuum step of a blank, which is the same stack with a layer of HfO₂, less this stack's.", "check_against_measurements": "This method missed its check: for six elements, differences between mean shifts were 0.32 V off, where 0.25 was allowed and predicting no change gives 0.44. That supports a large change's direction, and not its size. The other quantities are unchecked. No measured shift was compared for Ca. No measured shift was compared for Zr.", "limits": "There is no silicon channel, gate metal or fixed charge, and the layer was put at the interface by hand. The potentials have no explicit long-range electrostatics. PET-MAD's energies favour large dipoles more than r²SCAN's do, so it probably exaggerates differences between layers. The slab's free faces can set its gap. The melt's height is fixed by an assumed volume for each oxide, which the added thickness mostly repeats.", "note": "This is one small glass. Its step scatters from glass to glass by 0.6 to 1.2 V, depending on the layer, so only the mean of many is a prediction. A state's shares are as the DFT code divides it among the atoms, and another division would give other shares.", "zero_of_the_shifts": "The blank only adds HfO₂ to HfO₂, which should shift nothing, yet its vacuum step lies 0.26 ± 0.05 V from that of the stack with no layer, for an unknown cause. So the zero of these shifts is unsure by about that much, and those from the blank were mostly more negative than the measured ones.", "threshold_shift_of_all_cells_V": {"mean": -0.308, "standard_error": 0.065, "cells": 126, "mean_from_the_stack_with_no_layer": -0.053}, "r2SCAN": {"vacuum_step_hafnia_less_silica_eV": -1.118, "slab_gap_eV": 3.709, "highest_filled_state_shares": {"Si": 0.0, "O": 0.94, "Hf": 0.04, "Zr": 0.01, "Ca": 0.01}, "lowest_empty_state_shares": {"Si": 0.0, "O": 0.46, "Hf": 0.54, "Zr": 0.0, "Ca": 0.0}, "threshold_shift_V": -0.286, "largest_force_left_eV_per_angstrom": 0.119, "dopants": {"Ca": {"effective_coordination_number": 5.58, "oxygen_bond_angstrom": 2.446, "share_of_its_oxygens_on_Si": 0.08, "share_of_its_oxygens_on_Hf": 0.83}, "Zr": {"effective_coordination_number": 5.34, "oxygen_bond_angstrom": 2.083, "share_of_its_oxygens_on_Si": 0.46, "share_of_its_oxygens_on_Hf": 0.54}}, "Si_O_Si_bridges": 42, "oxygens_on_one_Si": 12, "O_O_bonds": 0}, "structure_from_the_learned_potentials": {"cell_angstrom": [10.5, 10.5, 29.0], "elements": "Si O Si O O Si Si O Si O O O O Si O Si O O O O Si O Si O O Si Si Si O O O O Si O O Si O O O Si O O O Si O Si O O O O O O O Si Si O O O O O O O Si Si Si O Si O O Si O O O Hf O O O Hf Hf O Hf O O O O O O O O O O Hf O O O Hf O O O Hf O O O O O Hf O O O Hf O Hf O Hf Hf O Hf O O O O O Hf Hf O Hf Hf O O O Hf O Hf Hf O O Hf O O O Hf O Hf Hf Zr Zr O O O O O Zr O O O O O O O Zr Zr O O Ca Ca Zr", "tags": "0000110001101111111110100001111010101101010011010100110011100000000011001221112122121221222111111121221122212212212212111222111122122112212221111111111111111111111111", "positions_angstrom": [[4.75, 7.036, 8.64], [2.42, 5.132, 5.894], [0.911, 1.338, 6.159], [9.968, 1.146, 5.39], [8.026, 0.909, 12.226], [7.248, 5.598, 9.296], [4.015, 5.354, 6.272], [6.361, 6.863, 8.85], [9.177, 10.267, 5.823], [10.0, 7.954, 9.56], [5.136, 2.724, 11.293], [8.077, 5.046, 7.993], [10.314, 4.858, 12.369], [4.396, 1.292, 11.095], [6.135, 4.635, 9.981], [0.476, 6.325, 12.493], [3.371, 4.437, 10.102], [7.805, 8.711, 11.038], [4.587, 0.82, 9.534], [1.994, 8.587, 9.849], [1.928, 4.688, 9.382], [4.184, 5.686, 7.881], [2.846, 7.754, 11.004], [8.884, 2.545, 8.105], [4.571, 6.675, 5.484], [6.017, 2.934, 6.247], [1.333, 4.062, 6.488], [8.314, 1.518, 10.746], [1.829, 6.569, 11.631], [4.948, 0.241, 12.213], [3.393, 8.519, 12.282], [9.097, 10.41, 7.463], [6.279, 2.635, 16.019], [2.568, 8.235, 5.503], [0.358, 2.244, 12.28], [8.727, 3.839, 7.132], [8.6, 9.635, 13.932], [7.065, 1.292, 9.741], [7.56, 3.459, 6.042], [8.927, 7.608, 10.723], [10.188, 4.301, 6.494], [9.838, 3.722, 18.629], [1.618, 2.688, 5.653], [0.97, 7.788, 8.856], [1.487, 6.221, 8.986], [1.881, 1.745, 12.61], [4.386, 8.223, 7.58], [4.326, 7.412, 19.505], [6.209, 0.022, 7.499], [9.584, 0.84, 9.928], [0.701, 8.116, 7.321], [10.209, 9.089, 5.303], [0.779, 3.932, 10.246], [10.288, 3.546, 11.437], [6.171, 10.5, 5.869], [0.667, 1.459, 7.759], [8.318, 6.135, 10.383], [4.679, 5.01, 12.292], [4.098, 7.175, 10.116], [5.818, 1.536, 5.408], [7.659, 10.104, 5.293], [1.819, 3.884, 8.009], [4.148, 8.184, 5.957], [5.887, 1.155, 8.608], [1.2, 8.951, 6.017], [4.926, 4.071, 5.854], [9.696, 1.158, 8.349], [5.078, 9.391, 5.368], [7.369, 3.482, 16.832], [4.818, 4.259, 10.851], [1.77, 10.483, 6.029], [5.759, 2.565, 7.818], [0.329, 0.965, 14.976], [4.33, 2.521, 23.283], [0.33, 9.525, 21.694], [4.335, 4.748, 19.216], [1.356, 0.85, 20.026], [3.579, 0.295, 17.419], [6.996, 7.771, 22.18], [5.202, 3.575, 15.25], [4.332, 6.02, 23.282], [3.187, 0.772, 23.704], [6.697, 0.723, 20.146], [5.629, 7.77, 23.652], [7.692, 8.354, 16.108], [0.332, 6.023, 21.694], [5.58, 9.524, 21.696], [0.159, 8.423, 15.744], [0.377, 4.271, 23.649], [8.106, 2.521, 21.891], [8.108, 6.022, 21.889], [1.81, 7.074, 15.653], [1.629, 7.702, 20.081], [8.971, 6.017, 15.922], [2.41, 2.864, 13.772], [2.776, 6.112, 19.292], [7.182, 9.66, 18.19], [9.784, 9.257, 18.403], [8.436, 4.272, 23.702], [5.831, 6.036, 19.48], [5.577, 2.522, 21.696], [3.188, 7.772, 23.704], [0.334, 1.603, 17.42], [9.37, 6.536, 18.903], [0.327, 2.52, 21.692], [9.582, 2.52, 23.279], [3.186, 4.272, 23.707], [3.361, 5.829, 14.932], [5.628, 4.27, 23.652], [9.584, 9.52, 23.282], [2.689, 2.325, 17.749], [9.581, 6.02, 23.279], [0.38, 0.772, 23.651], [8.045, 7.849, 18.071], [1.745, 4.272, 22.178], [2.858, 9.522, 21.892], [9.294, 4.169, 16.464], [5.58, 6.021, 21.695], [3.178, 0.824, 15.497], [0.843, 4.046, 16.185], [7.358, 4.574, 20.037], [8.438, 0.773, 23.707], [4.332, 9.522, 23.281], [6.995, 0.772, 22.181], [1.544, 4.427, 19.975], [0.871, 9.438, 19.521], [9.408, 5.064, 20.019], [4.181, 0.431, 19.323], [2.855, 2.522, 21.894], [2.859, 6.02, 21.892], [1.116, 2.59, 19.019], [5.628, 0.773, 23.654], [1.744, 0.771, 22.177], [1.623, 2.282, 15.866], [7.213, 7.508, 13.555], [8.107, 9.522, 21.898], [1.747, 7.771, 22.178], [1.819, 9.808, 17.755], [8.438, 7.769, 23.706], [0.379, 7.773, 23.65], [6.994, 4.271, 22.178], [8.632, 0.451, 16.222], [5.692, 9.629, 19.567], [10.426, 10.214, 16.626], [6.997, 9.388, 12.772], [3.617, 9.846, 13.82], [3.122, 8.443, 15.193], [8.796, 3.081, 11.0], [4.947, 9.364, 17.195], [5.647, 9.522, 14.51], [2.157, 6.504, 17.502], [3.927, 4.291, 13.961], [9.129, 3.172, 14.761], [0.594, 6.57, 14.072], [6.978, 7.797, 20.013], [1.984, 0.254, 13.135], [9.786, 7.406, 12.142], [6.861, 1.548, 14.906], [6.497, 6.578, 17.692], [8.924, 7.573, 14.592], [8.895, 1.319, 14.239], [5.572, 1.542, 17.067], [2.831, 1.752, 11.3], [5.318, 7.42, 15.773], [5.399, 2.463, 19.382], [6.686, 10.263, 16.237]]}, "structure_after_r2SCAN": {"cell_angstrom": [10.5, 10.5, 29.0], "elements": "Si O Si O O Si Si O Si O O O O Si O Si O O O O Si O Si O O Si Si Si O O O O Si O O Si O O O Si O O O Si O Si O O O O O O O Si Si O O O O O O O Si Si Si O Si O O Si O O O Hf O O O Hf Hf O Hf O O O O O O O O O O Hf O O O Hf O O O Hf O O O O O Hf O O O Hf O Hf O Hf Hf O Hf O O O O O Hf Hf O Hf Hf O O O Hf O Hf Hf O O Hf O O O Hf O Hf Hf Zr Zr O O O O O Zr O O O O O O O Zr Zr O O Ca Ca Zr", "tags": "0000110001101111111110100001111010101101010011010100110011100000000011001221112122121221222111111121221122212212212212111222111122122112212221111111111111111111111111", "positions_angstrom": [[4.75, 7.036, 8.64], [2.42, 5.132, 5.894], [0.911, 1.338, 6.159], [9.968, 1.146, 5.39], [8.007, 0.972, 12.174], [7.252, 5.599, 9.286], [4.015, 5.354, 6.272], [6.361, 6.863, 8.85], [9.177, 10.267, 5.823], [9.989, 7.942, 9.518], [5.088, 2.757, 11.285], [8.077, 5.046, 7.993], [10.287, 4.902, 12.339], [4.342, 1.335, 11.031], [6.147, 4.6, 9.924], [0.465, 6.36, 12.441], [3.37, 4.46, 10.087], [7.807, 8.761, 10.943], [4.567, 0.833, 9.492], [1.978, 8.601, 9.85], [1.931, 4.707, 9.368], [4.184, 5.686, 7.881], [2.843, 7.77, 10.994], [8.884, 2.545, 8.105], [4.571, 6.675, 5.484], [6.017, 2.934, 6.247], [1.333, 4.062, 6.488], [8.308, 1.567, 10.706], [1.828, 6.568, 11.59], [4.9, 0.286, 12.138], [3.39, 8.523, 12.273], [9.097, 10.41, 7.463], [6.301, 2.729, 15.854], [2.568, 8.235, 5.503], [0.321, 2.281, 12.224], [8.727, 3.839, 7.132], [8.628, 9.701, 13.812], [7.052, 1.304, 9.731], [7.56, 3.459, 6.042], [8.91, 7.631, 10.678], [10.188, 4.301, 6.494], [9.884, 3.899, 18.452], [1.618, 2.688, 5.653], [0.97, 7.788, 8.856], [1.5, 6.232, 8.958], [1.866, 1.803, 12.506], [4.386, 8.223, 7.58], [4.402, 7.564, 19.352], [6.209, 0.022, 7.499], [9.579, 0.86, 9.927], [0.701, 8.116, 7.321], [10.209, 9.089, 5.303], [0.768, 3.981, 10.23], [10.258, 3.599, 11.401], [6.171, 10.5, 5.869], [0.667, 1.459, 7.759], [8.303, 6.148, 10.383], [4.753, 5.12, 12.2], [4.088, 7.185, 10.103], [5.818, 1.536, 5.408], [7.659, 10.104, 5.293], [1.819, 3.884, 8.009], [4.148, 8.184, 5.957], [5.887, 1.155, 8.608], [1.2, 8.951, 6.017], [4.926, 4.071, 5.854], [9.696, 1.158, 8.349], [5.078, 9.391, 5.368], [7.4, 3.575, 16.661], [4.828, 4.287, 10.806], [1.77, 10.483, 6.029], [5.759, 2.565, 7.818], [0.388, 1.038, 14.846], [4.4, 2.692, 23.109], [0.4, 9.696, 21.521], [4.402, 4.902, 19.073], [1.418, 1.019, 19.86], [3.64, 0.432, 17.276], [7.066, 7.942, 22.006], [5.204, 3.664, 15.105], [4.403, 6.191, 23.108], [3.257, 0.943, 23.531], [6.781, 0.88, 19.973], [5.699, 7.941, 23.479], [7.738, 8.459, 15.976], [0.402, 6.194, 21.52], [5.65, 9.695, 21.522], [0.178, 8.5, 15.659], [0.447, 4.442, 23.476], [8.176, 2.692, 21.717], [8.178, 6.192, 21.716], [1.847, 7.166, 15.551], [1.711, 7.881, 19.914], [8.988, 6.091, 15.781], [2.417, 2.954, 13.617], [2.851, 6.265, 19.171], [7.256, 9.811, 18.031], [9.834, 9.404, 18.278], [8.506, 4.442, 23.528], [5.9, 6.182, 19.321], [5.648, 2.693, 21.522], [3.258, 7.943, 23.53], [0.336, 1.762, 17.268], [9.462, 6.701, 18.763], [0.397, 2.691, 21.518], [9.652, 2.691, 23.105], [3.256, 4.443, 23.533], [3.405, 5.959, 14.788], [5.698, 4.441, 23.478], [9.654, 9.691, 23.109], [2.712, 2.461, 17.576], [9.651, 6.191, 23.106], [0.45, 0.943, 23.478], [8.115, 8.002, 17.936], [1.815, 4.442, 22.005], [2.928, 9.693, 21.718], [9.336, 4.256, 16.313], [5.65, 6.192, 21.521], [3.228, 0.954, 15.347], [0.895, 4.181, 15.991], [7.431, 4.743, 19.87], [8.508, 0.944, 23.533], [4.402, 9.693, 23.107], [7.065, 0.942, 22.007], [1.58, 4.589, 19.81], [0.924, 9.605, 19.377], [9.499, 5.228, 19.867], [4.255, 0.598, 19.168], [2.925, 2.693, 21.72], [2.929, 6.191, 21.719], [1.153, 2.741, 18.852], [5.698, 0.944, 23.48], [1.815, 0.942, 22.004], [1.647, 2.398, 15.73], [7.239, 7.581, 13.449], [8.177, 9.693, 21.725], [1.817, 7.942, 22.004], [1.854, 9.977, 17.603], [8.508, 7.94, 23.532], [0.449, 7.944, 23.477], [7.064, 4.442, 22.004], [8.686, 0.54, 16.067], [5.762, 9.789, 19.394], [10.48, 10.319, 16.491], [7.008, 9.44, 12.68], [3.629, 9.936, 13.752], [3.133, 8.567, 15.156], [8.775, 3.136, 10.938], [5.002, 9.493, 17.084], [5.67, 9.589, 14.405], [2.232, 6.597, 17.38], [3.931, 4.401, 13.826], [9.176, 3.248, 14.615], [0.609, 6.639, 14.003], [7.053, 7.956, 19.848], [1.996, 0.311, 13.021], [9.787, 7.451, 12.086], [6.895, 1.633, 14.767], [6.57, 6.713, 17.543], [8.967, 7.658, 14.477], [8.947, 1.397, 14.116], [5.596, 1.651, 16.909], [2.773, 1.796, 11.165], [5.357, 7.505, 15.661], [5.526, 2.614, 19.21], [6.735, 10.354, 16.089]]}, "run_times": ["melt and quench of 2 cells with the learned potential PET-MAD, 64 runs (166 atoms): 1,982 to 6,646 s each on 4 vCPUs (AMD EPYC, Intel Xeon).", "r²SCAN relaxation, 126 runs (166 atoms): 110 to 870 s each on 16 vCPUs (AMD EPYC, Intel Xeon).", "HSE06 single point, 4 runs (166 atoms): 451 to 991 s each on 16 vCPUs (AMD EPYC, Intel Xeon)."]}